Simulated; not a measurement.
{"property": "formation energy and charge levels of a defect in a 2D semiconductor or insulator", "host": "monolayer HfS₂ (1T)", "formula": "HfS2", "defect": "I on a site of S", "symbol": "I_S", "series": ["Atoms on a site of S, in monolayer HfS₂, with what is put in changing", "Monolayers with I on the site of an anion, with the host changing"], "method": "Plane-wave PAW DFT in our DFT code, on a free-standing monolayer that repeats only in its plane, with no symmetry and no vibrations. r²SCAN+rVV10 made 47 rough relaxations in a cell of 36 sites at one k-point, from different sites, remade bonds, random moves and net spins, and from the lowest neutral shapes among 120 relaxations in the learned potential PET-MAD and in another. r²SCAN+rVV10 relaxed the lowest few at each charge in the main cell of 108 sites at Γ, and HSE06, which has no dispersion here, relaxed the lowest few of those, and each charge's shape at the next. r²SCAN+rVV10 also tried HSE06's lowest. rev-vdW-DF2 relaxed only r²SCAN+rVV10's lowest, or failing that HSE06's. Each of these three functionals has its own lattice, which is held. Forces were brought under 0.025 eV/Å. The charges from −2 to +2 were tried. The screened hybrid is a single point on HSE06's structure. It is r²SCAN with a share of exact exchange that follows the sheet's calculated screening, from 10% at short range to 100% at long range. Spin–orbit coupling is only in the values that name it, which are single points with any moment along the normal. Each listed charge's lowest state in the main cell was tested by our DFT code's search for lower electronic states. A charged cell is corrected to a lone defect by our own form of the dielectric-slab correction (after Komsa and others, Phys. Rev. X 4, 031044), with r²SCAN+rVV10's static polarisabilities and the far atoms' potentials.", "lab_check_and_known_error": "This kind missed its lab check for levels, sites and ionisation energies, and passed it for the type of doping. The levels were measured by tunnelling in Mo and W dichalcogenides on substrates, while these sheets are free, and are themselves uncertain by 0.1 to 0.35 eV. With spin–orbit shifts added, HSE06's one-electron levels missed 21 measured depths by 0.30 eV on average (14% of the gap, against a mark of 10%), mostly by being shallower, and ordered 87% of clearly different pairs rightly. Its charge transition levels missed 12 by 0.29 eV (15%), the screened hybrid's by 0.27 (14%), and both ordered only 55% rightly. HSE06 had the measured type of doping in 24 of 26 cases, and the site, shape or spin in 10 of 14, some of them measured on thicker crystals, and two hosts' ionisation energies missed by 3% on average. Before doubtful measurements were set aside those were 25 of 29, 10 of 15 and, for three hosts, 6%. No formation energy was checked against a measurement. In r²SCAN+rVV10, and mostly in Mo and W dichalcogenides, a cell about twice as large moved formation energies and levels by 0.02 eV on average (under 1% of the mean energy or gap), though a shallow carrier's can move by 0.2. In that functional VASP repeated 49 formation energies to 0.02 eV on average (0.7% of their mean size), and 99 levels to under 0.01 eV (0.3% of the gap). In 59 cases from across this kind, a search with three times the starts found an HSE06 state that was over 0.1 eV lower (4% of a typical gap) at 10 of 195 charges, by up to 0.85 eV, though at none in a Mo or W dichalcogenide.", "definitions": "A defect counts as named while its guests stay near their sites and no other atom leaves its own by most of a bond. Other defects of the same atoms, such as swaps, weren't searched in full. Charge transition levels are thermodynamic, between the lowest shapes and spins found at each charge, and include the weakly screened energy of charging a sheet in vacuum. Of the band gaps, only the screened hybrid's and G₀W₀'s have that energy too, so a level just beyond another method's edge (a negative depth) can be inside a free sheet's gap. The screened hybrid's depths can be a few tenths of an eV too large, as its gap is mostly wider than G₀W₀'s and lacks spin–orbit coupling. A substrate or a dielectric would narrow the gap, and make donors and acceptors shallower. A carrier spreads over the cell if its mean weight on the outer half of the atoms is over 60% of that on all. A charge that is only such a carrier isn't counted, and a method that doesn't hold a charge has no value for its levels. A defect that is positive at mid-gap acts as a donor, and one that is negative as an acceptor, while a neutral one may still be a deep trap. There two charges are given where a level lies within 0.1 eV, and a neutral defect's spread carrier counts as given up. The screening length is 2π times the in-plane polarisability. One-electron levels are Kohn–Sham eigenvalues above that method's valence band, aligned by the far atoms with no charge correction. They're among the ten bands on either side of the last filled one, less those that spread over the cell. Without spin or spin–orbit coupling each holds two electrons. HSE06's solid reservoirs have r²SCAN+rVV10's cells, which are scaled to its own minimum unless they hold layers, chains or molecules. In a limit that is rich in one of the host's elements, the monolayer sets the other's, and no further compound is considered. A method in which the monolayer is unstable against its elements has no such limits. Heights count from the bent sheet, and nearest atoms are in Å from the defect's middle, with z along the normal. Moments are Hirshfeld's. A small v is a vacancy.", "notes": ["At the charge +2, r²SCAN+rVV10 didn't hold a further hole at the defect.", "At the charge -1, r²SCAN+rVV10 didn't hold a further electron at the defect.", "At the charge -2, r²SCAN+rVV10 didn't hold a further electron at the defect."], "host_values": {"lattice_constants_Å": {"HSE06": [3.649], "r²SCAN+rVV10": [3.633], "rev-vdW-DF2": [3.629]}, "bonds_in_HSE06_Å": {"Hf–S": [2.55]}, "band_gap_eV": {"HSE06": 2.18, "screened hybrid": 3.05, "r²SCAN+rVV10": 1.63, "rev-vdW-DF2": 1.22, "r²SCAN+rVV10 with spin–orbit coupling": 1.56, "G₀W₀ from r²SCAN, on HSE06's structure": 3.04}, "valence_band_from_the_vacuum_eV": {"HSE06": -7.06, "screened hybrid": -7.5, "r²SCAN+rVV10": -6.71, "rev-vdW-DF2": -6.52, "r²SCAN+rVV10 with spin–orbit coupling": -6.64}, "static_screening_length_in_r²SCAN+rVV10_Å": 101.8, "carriers_trapped_by_the_perfect_sheet": {"about": "In the same cells and methods, the sheet with no defect was searched for a pair of holes or of electrons that traps itself, from joined atoms and broken bonds, and in HSE06 for a single carrier, from a few distortions. A positive depth means that they are lower trapped than in the band, and a negative one that the state is metastable. No barrier to trapping was calculated, and none of this was checked against a measurement.", "states": [{"carriers": "two holes", "structure_in_HSE06": "Of the host's atoms, these have drawn together: S–S from 3.65 to 2.09 Å. Of the host's atoms, these have drawn apart: Hf–S from 2.55 to 3.66 Å (×2). The sheet bends by 0.2 Å across the cell.", "transition": "(+2/0)", "above_the_valence_band_eV": {"HSE06": -0.27, "screened hybrid": 0.06, "r²SCAN+rVV10": -0.7}}]}, "formation_energy_eV_per_formula_unit": {"HSE06": -5.32, "r²SCAN+rVV10": -5.21, "rev-vdW-DF2": -4.72}}, "formation_energy_when_neutral_eV": {"caution": "Some of these results are doubtful; see the notes after them.", "from solid I (Cmce) and α-S": {"HSE06": 1.28, "r²SCAN+rVV10": 1.21, "rev-vdW-DF2": 1.01}, "on the two limits": "They are lower bounds, since a guest's own compounds with the host's elements may form first, which can raise them by several eV.", "Hf-rich, with I from solid I (Cmce)": {"HSE06": -1.38, "r²SCAN+rVV10": -1.39, "rev-vdW-DF2": -1.34}, "S-rich, with I from solid I (Cmce)": {"HSE06": 1.28, "r²SCAN+rVV10": 1.21, "rev-vdW-DF2": 1.01}, "notes_on_the_results": {"caution": ["A carrier spreads over the cell, so this value depends on the cell's size. In r²SCAN+rVV10 it moves by +0.09 eV from Γ to the zone's boundary."]}}, "charge_with_the_Fermi_level_at_mid_gap": {"HSE06": "+1", "screened hybrid": "+1", "r²SCAN+rVV10": "+1", "rev-vdW-DF2": "+1"}, "charges_stable_within_the_gap": {"HSE06": [1, 0], "screened hybrid": [1, 0]}, "charge_transition_levels": [{"transition": "(+1/0)", "caution": "Some of these results are doubtful; see the notes after them.", "from_the_vacuum_eV": {"HSE06": -5.16, "screened hybrid": -5.13, "r²SCAN+rVV10": -5.33, "rev-vdW-DF2": -5.53, "r²SCAN+rVV10 with spin–orbit coupling": -5.32}, "above_the_valence_band_eV": {"HSE06": 1.9, "screened hybrid": 2.36, "r²SCAN+rVV10": 1.38, "rev-vdW-DF2": 0.99, "r²SCAN+rVV10 with spin–orbit coupling": 1.32}, "below_the_conduction_band_eV": {"HSE06": 0.29, "screened hybrid": 0.69, "r²SCAN+rVV10": 0.25, "rev-vdW-DF2": 0.24, "r²SCAN+rVV10 with spin–orbit coupling": 0.24}, "notes_on_the_results": {"caution": ["A carrier spreads over the cell, so this is a shallow, band-like level whose depth is mostly set by the cell's size, above all in the screened hybrid. In r²SCAN+rVV10 it moves by +0.07 eV from Γ to the zone's boundary."]}}], "agreement_of_the_methods": "HSE06, r²SCAN+rVV10 and rev-vdW-DF2 agree on the sign of the formation energy from the elements, and span 0.27 eV, or 21% of the largest. HSE06, screened hybrid, r²SCAN+rVV10 and rev-vdW-DF2 agree on its charge at mid-gap. From the vacuum, the 4 functionals' (+1/0) levels span 0.40 eV, or 18% of HSE06's gap.", "states": [{"charge": 1, "method": "HSE06", "net_spin_μB": 0, "structure": "One I lies 0.55 Å outwards from a site of S, with 3 Hf at 3.04 Å.", "Bader_charges_e": ["I -0.55"], "one_electron_levels_in_the_gap_eV": {"HSE06": [], "r²SCAN+rVV10 with spin–orbit coupling": []}, "charge_correction_eV": 0.5, "nearest_atoms": ["I 0.00 0.00 2.01", "Hf 0.00 -2.26 -0.01", "Hf 1.96 1.13 -0.01", "Hf -1.96 1.13 -0.01", "S 1.78 -1.02 -1.32", "S 0.00 2.05 -1.32", "S -1.78 -1.03 -1.32", "S 1.83 -3.19 1.46", "S -1.83 -3.19 1.46", "S -1.85 3.18 1.46", "S 3.68 0.01 1.46", "S 1.85 3.18 1.46", "S -3.68 0.01 1.46"]}, {"charge": 0, "method": "HSE06", "net_spin_μB": 1, "structure": "One I lies 0.55 Å outwards from a site of S, with 3 Hf at 3.04 Å.", "Bader_charges_e": ["I -0.56"], "electrons_spread_over_the_cell": 1, "one_electron_levels_in_the_gap_eV": {"HSE06": [], "r²SCAN+rVV10 with spin–orbit coupling": []}, "nearest_atoms": ["I 0.00 0.00 2.02", "Hf -1.97 1.14 0.00", "Hf 0.00 -2.26 0.00", "Hf 1.96 1.14 0.00", "S 0.00 2.06 -1.31", "S -1.78 -1.02 -1.31", "S 1.78 -1.02 -1.32", "S -1.85 3.19 1.47", "S 1.85 3.19 1.47", "S 1.83 -3.19 1.46", "S -1.84 -3.19 1.46", "S -3.69 0.01 1.47", "S 3.68 0.01 1.46"]}], "run_times": ["r²SCAN+rVV10 single point in our DFT code (36 atoms): 14 s on 4 vCPUs (AMD EPYC).", "r²SCAN+rVV10 rough relaxations of the search, up to eight in turn, in our DFT code, 12 runs (36 atoms): 68 to 2,018 s each on 4 vCPUs (AMD EPYC, Intel Xeon).", "relaxations with a learned potential, and not DFT (36 atoms): 5 s on one shared H100.", "relaxations with the learned potential PET-MAD, and not DFT (36 atoms): 77 s on 16 vCPUs (AMD EPYC).", "r²SCAN+rVV10 single point in our DFT code, 4 runs (108 atoms): 40 to 80 s each on 16 vCPUs (AMD EPYC).", "r²SCAN+rVV10 relaxation in our DFT code, 5 runs (108 atoms): 56 to 267 s each on 16 vCPUs (AMD EPYC).", "HSE06 single point in our DFT code (108 atoms): 17 s on one H200.", "HSE06 relaxation in our DFT code, 2 runs (108 atoms): 13 to 14 s each on one H200.", "HSE06 search for a lower electronic state in our DFT code, 2 runs (108 atoms): 34 to 40 s each on one H200.", "r²SCAN+rVV10 search for a lower electronic state in our DFT code, 2 runs (108 atoms): 214 to 272 s each on 16 vCPUs (AMD EPYC, Intel Xeon).", "screened hybrid single point in our DFT code (108 atoms): 38 s on one H200.", "screened hybrid single point with a search for a lower electronic state in our DFT code, 2 runs (108 atoms): 40 to 126 s each on one H200.", "rev-vdW-DF2 single point in our DFT code (108 atoms): 30 s on 16 vCPUs (AMD EPYC).", "rev-vdW-DF2 relaxation with a search for a lower electronic state in our DFT code, 2 runs (108 atoms): 60 to 116 s each on 16 vCPUs (AMD EPYC, Intel Xeon).", "r²SCAN+rVV10 spin–orbit single point in our DFT code (108 atoms): 22 s on one H100.", "r²SCAN+rVV10 spin–orbit single point with a search for a lower electronic state in our DFT code, 2 runs (108 atoms): 18 to 31 s each on one H200."]}